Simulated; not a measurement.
{"series": "2 F at the O vacancy of amorphous Si₄O₅N₂ in a stack of Si₄O₅N₂ on Si(001), by its depth at interface 1, Si(001) under Si₄O₅N₂", "what_changes": "its depth, and with it the local bonds and strain, which differ from site to site", "about": "These values are gathered from the members' own records, and the series may have further members that aren't given here. A pair of members is compared in the methods that have both. The methods disagree on it if two put it in opposite orders, each by more than any stated margin, and it's otherwise too close to tell if one is within that margin. Signs are counted likewise. A percentage is null where the mean size is within the margin. Agreement between methods doesn't show that they're right.", "quantities": [{"quantity": "the binding energy against the free atoms or radicals, in eV, with the Fermi level at mid-gap in Si", "methods_and_checks": ["Plane-wave PAW DFT, with waves that fade out about a cutoff of 510 eV and end at 561, the one k-point (¼, ¼, ¼) and 0.01 eV of Gaussian smearing. The meta-GGA r²SCAN and the screened hybrid HSE06 each relaxed all the atoms, at a fixed lattice. The learned potential PET-MAD proposed the forms. Each defect is in its lowest held charge, and a group such as OH is whole unless a note says otherwise. A layer's band edges are calculated apart, in the same functional on a k-mesh, and lined up by the potential at its inner atoms. They are the bulk material's, and lack a thin layer's confinement, though a monolayer's are those of the lone sheet. A crystal's have r²SCAN's shift from spin–orbit coupling, which nothing else has, and a glass's lie in the tails of its bands. Against 10 measured activation energies of H₂'s reaction with dangling bonds and of the H's loss, with zero-point terms, HSE06 was 0.35 eV off on average (16% of their size). That missed our marks, but beat predicting no change between like cases. The others' mean misses were: HISS 0.36 eV (17%), r²SCAN 0.39 eV (18%). At the Si and Ge of a channel, its barriers counted from H₂ in the gas were on average 0.33 eV too low (21%), and its energies to free an H atom 0.48 eV too high (18%). Some of the measured barriers count from H₂ dissolved in the oxide, which could move that first error by 0.1 eV (6%) either way. Those are all in Si, SiGe, SiC or SiO₂, and no other material's, passivant's or step's energy was checked. r²SCAN's anharmonic X–H stretches were on average 2.6% from 12 measured ones, some of them on free surfaces. That failed our check, as it did no better between like cases than predicting no change. Against 10 measured levels of dangling bonds at Si and SiC under SiO₂, HSE06 was 0.58 eV off on average (28% of the gap). That failed our check, as it did no better between like cases than predicting no change. On Si its +1/0 levels were on average 0.31 eV too low (28%), and its 0/−1 levels 0.13 eV too high (12%). On SiC those of a C adatom over a second-layer C, which may not be the measured centre, were 2.01 eV too high (62%). Against 46 measured levels of main-group defects in bulk crystals, placed in the middle of such stacks' channels, HSE06 gave a value for 43, and was 0.13 eV off on average (7% of the gap). That missed our marks, but beat predicting no change between like cases. Against 24 measured levels of transition metals placed likewise, HSE06 was 0.18 eV off on average (13% of the gap). That passed our check. Against 9 measured levels in insulators, which are less surely assigned, HSE06 gave a value for 7, and was 0.54 eV off on average (8% of the insulator's calculated gap), mostly too low. That missed our marks, but beat predicting no change between like cases. Against 36 measured valence offsets at insulators, HSE06 was 0.73 eV off on average (36% of their size), mostly too low. That missed our marks, but beat predicting no change between like cases. HSE06's isotropic hyperfine couplings were a median of 22% from 9 measured ones. That missed our marks, but beat predicting no change between like cases."], "members": [{"member": "at a depth of 0.3 Å (O224, which was bonded to two Si)", "HSE06": 9.79, "HISS": 10.13, "r²SCAN": 10.2}, {"member": "at a depth of 0.6 Å (O213, which was bonded to two Si)", "HSE06": 11.25, "HISS": 11.69, "r²SCAN": 11.63}, {"member": "at a depth of 1.5 Å (O231, which was bonded to two Si)", "HSE06": 9.89, "HISS": 10.21, "r²SCAN": 10.36}, {"member": "at a depth of 4.7 Å (O212, which was bonded to two Si)", "note": "Bare: In HSE06's charge +2 and +1 a neighbouring H has moved into the vacant site and left its own, which makes another defect. So a level between such a charge and another joins two different defects. Bare: In HSE06's charge +2 and +1 the defect's rebonding has left Si147 short of a bond, about 5 Å away and 4.1 Å into the amorphous Si₄O₅N₂ from interface 1, Si(001) under Si₄O₅N₂. In charge +1 an unpaired electron is centred there. A carrier on such an atom counts as staying at the defect, but the place given and the model of the images don't follow it there. Bare: In HSE06's charge +2 and +1 one of the stack's own H atoms has left its bond (Si147–H148), which makes another defect. Its energy and levels include that reaction.", "HSE06": 12.5, "HISS": 13.0, "r²SCAN": 12.87}], "agreement": {"margin": 0.05, "all methods": {"on_each_member's_sign": {"agree": 4, "disagree": 0}, "on_each_pair's_order": {"agree": 6, "disagree": 0}}, "HISS against HSE06": {"on_each_member's_sign": {"agree": 4, "disagree": 0}, "on_each_pair's_order": {"agree": 6, "disagree": 0}, "mean_difference": 0.4, "mean_absolute_difference_as_percent_of_the_mean_size": 3.7, "mean_absolute_difference_in_changes_between_members_as_percent_of_their_mean_size": 6.7}, "r²SCAN against HSE06": {"on_each_member's_sign": {"agree": 4, "disagree": 0}, "on_each_pair's_order": {"agree": 6, "disagree": 0}, "mean_difference": 0.407, "mean_absolute_difference_as_percent_of_the_mean_size": 3.8, "mean_absolute_difference_in_changes_between_members_as_percent_of_their_mean_size": 3.5}}}, {"quantity": "the energy that passivation takes up, in eV, with atoms exchanged with their elements and the Fermi level at mid-gap in Si", "methods_and_checks": ["Plane-wave PAW DFT, with waves that fade out about a cutoff of 510 eV and end at 561, the one k-point (¼, ¼, ¼) and 0.01 eV of Gaussian smearing. The meta-GGA r²SCAN and the screened hybrid HSE06 each relaxed all the atoms, at a fixed lattice. The learned potential PET-MAD proposed the forms. Each defect is in its lowest held charge, and a group such as OH is whole unless a note says otherwise. A layer's band edges are calculated apart, in the same functional on a k-mesh, and lined up by the potential at its inner atoms. They are the bulk material's, and lack a thin layer's confinement, though a monolayer's are those of the lone sheet. A crystal's have r²SCAN's shift from spin–orbit coupling, which nothing else has, and a glass's lie in the tails of its bands. Against 10 measured activation energies of H₂'s reaction with dangling bonds and of the H's loss, with zero-point terms, HSE06 was 0.35 eV off on average (16% of their size). That missed our marks, but beat predicting no change between like cases. The others' mean misses were: HISS 0.36 eV (17%), r²SCAN 0.39 eV (18%). At the Si and Ge of a channel, its barriers counted from H₂ in the gas were on average 0.33 eV too low (21%), and its energies to free an H atom 0.48 eV too high (18%). Some of the measured barriers count from H₂ dissolved in the oxide, which could move that first error by 0.1 eV (6%) either way. Those are all in Si, SiGe, SiC or SiO₂, and no other material's, passivant's or step's energy was checked. r²SCAN's anharmonic X–H stretches were on average 2.6% from 12 measured ones, some of them on free surfaces. That failed our check, as it did no better between like cases than predicting no change. Against 10 measured levels of dangling bonds at Si and SiC under SiO₂, HSE06 was 0.58 eV off on average (28% of the gap). That failed our check, as it did no better between like cases than predicting no change. On Si its +1/0 levels were on average 0.31 eV too low (28%), and its 0/−1 levels 0.13 eV too high (12%). On SiC those of a C adatom over a second-layer C, which may not be the measured centre, were 2.01 eV too high (62%). Against 46 measured levels of main-group defects in bulk crystals, placed in the middle of such stacks' channels, HSE06 gave a value for 43, and was 0.13 eV off on average (7% of the gap). That missed our marks, but beat predicting no change between like cases. Against 24 measured levels of transition metals placed likewise, HSE06 was 0.18 eV off on average (13% of the gap). That passed our check. Against 9 measured levels in insulators, which are less surely assigned, HSE06 gave a value for 7, and was 0.54 eV off on average (8% of the insulator's calculated gap), mostly too low. That missed our marks, but beat predicting no change between like cases. Against 36 measured valence offsets at insulators, HSE06 was 0.73 eV off on average (36% of their size), mostly too low. That missed our marks, but beat predicting no change between like cases. HSE06's isotropic hyperfine couplings were a median of 22% from 9 measured ones. That missed our marks, but beat predicting no change between like cases."], "members": [{"member": "at a depth of 0.3 Å (O224, which was bonded to two Si)", "HSE06": -8.24, "HISS": -8.83, "r²SCAN": -8.48}, {"member": "at a depth of 0.6 Å (O213, which was bonded to two Si)", "HSE06": -9.69, "HISS": -10.4, "r²SCAN": -9.92}, {"member": "at a depth of 1.5 Å (O231, which was bonded to two Si)", "HSE06": -8.34, "HISS": -8.91, "r²SCAN": -8.65}, {"member": "at a depth of 4.7 Å (O212, which was bonded to two Si)", "note": "Bare: In HSE06's charge +2 and +1 a neighbouring H has moved into the vacant site and left its own, which makes another defect. So a level between such a charge and another joins two different defects. Bare: In HSE06's charge +2 and +1 the defect's rebonding has left Si147 short of a bond, about 5 Å away and 4.1 Å into the amorphous Si₄O₅N₂ from interface 1, Si(001) under Si₄O₅N₂. In charge +1 an unpaired electron is centred there. A carrier on such an atom counts as staying at the defect, but the place given and the model of the images don't follow it there. Bare: In HSE06's charge +2 and +1 one of the stack's own H atoms has left its bond (Si147–H148), which makes another defect. Its energy and levels include that reaction.", "HSE06": -10.95, "HISS": -11.7, "r²SCAN": -11.16}], "agreement": {"margin": 0.05, "all methods": {"on_each_member's_sign": {"agree": 4, "disagree": 0}, "on_each_pair's_order": {"agree": 6, "disagree": 0}}, "HISS against HSE06": {"on_each_member's_sign": {"agree": 4, "disagree": 0}, "on_each_pair's_order": {"agree": 6, "disagree": 0}, "mean_difference": -0.655, "mean_absolute_difference_as_percent_of_the_mean_size": 7.0, "mean_absolute_difference_in_changes_between_members_as_percent_of_their_mean_size": 7.0}, "r²SCAN against HSE06": {"on_each_member's_sign": {"agree": 4, "disagree": 0}, "on_each_pair's_order": {"agree": 6, "disagree": 0}, "mean_difference": -0.248, "mean_absolute_difference_as_percent_of_the_mean_size": 2.7, "mean_absolute_difference_in_changes_between_members_as_percent_of_their_mean_size": 3.3}}}]}